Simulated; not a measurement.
{"formula": "C17H14O5S", "space_group": "P-1", "property": "orbital make-up of the electronic states", "method": {"name": "r²SCAN+rVV10, with Löwdin's projections of the states", "program": "our DFT code", "known_error": "In our tests on 61 crystals, our DFT code and VASP agreed within 0.05 eV on a centre and 1 point on a share nine times in ten, but another choice of orbitals often changes a share by 10 to 60% of itself, and typically moves a centre by 0.1 eV, or by 0.3 for an early metal's d and 0.7 for a metal's p."}, "notes": ["Our DFT code projects the states on free atoms' orbitals, made orthogonal by Löwdin's method, and our own script averages over energy, so counts and shares are approximate.", "A shell's centre is the mean energy of the middle 80% of its filled states, over all its element's atoms, and its marks are the means around their 10% and 90% points. Its count includes its share of the bonds, so a formally empty shell has one too.", "Energies are from the valence-band top, and states are counted down to −12 eV. A shell may have gaps between its marks, so its centre is a mean and needn't be a level. Weight in a distant band can pull a mark far out, and the centre too.", "The shares of the highest filled and the lowest empty state are means over any states that are degenerate with them. Those within 0.3 eV can differ, since a flatter band nearby can outweigh that state.", "The rest of the states lies in shells that aren't named, such as most elements' outer s, or in no orbital, as between the atoms.", "The remaining notes are on the crystal's structure and ground state.", "In a crystal of molecules, the gap in r²SCAN+rVV10 was typically 35 to 45% narrower than by G₀W₀ in our tests."], "caution": "Some of these results are doubtful; see the notes after them.", "structure": {"cell": {"a": 7.301, "b": 8.019, "c": 13.102, "alpha": 88.87, "beta": 86.56, "gamma": 75.82}, "sites": [["C", "2i", 0.0183, 0.22, 0.3414], ["C", "2i", 0.0116, 0.2803, 0.6291], ["C", "2i", 0.0445, 0.7173, 0.5529], ["C", "2i", 0.0644, 0.2073, 0.5321], ["C", "2i", 0.1166, 0.2223, 0.7135], ["C", "2i", 0.1347, 0.7916, 0.9753], ["C", "2i", 0.1986, 0.5851, 0.5341], ["C", "2i", 0.2231, 0.0674, 0.5225], ["C", "2i", 0.2545, 0.5147, 0.434], ["C", "2i", 0.2521, 0.469, 0.9914], ["C", "2i", 0.2489, 0.6212, 0.9366], ["C", "2i", 0.2744, 0.0868, 0.6992], ["C", "2i", 0.328, 0.0056, 0.6055], ["C", "2i", 0.3513, 0.3107, 0.9529], ["C", "2i", 0.353, 0.6114, 0.8429], ["C", "2i", 0.4477, 0.3053, 0.8575], ["C", "2i", 0.4508, 0.4545, 0.8022], ["H", "2i", 0.0263, 0.0829, 0.3345], ["H", "2i", 0.0012, 0.8294, 0.937], ["H", "2i", 0.0771, 0.7088, 0.7139], ["H", "2i", 0.0762, 0.2829, 0.7873], ["H", "2i", 0.1006, 0.7886, 0.0574], ["H", "2i", 0.1609, 0.2363, 0.3222], ["H", "2i", 0.1766, 0.4746, 0.0656], ["H", "2i", 0.21, 0.892, 0.9597], ["H", "2i", 0.2638, 0.0065, 0.4488], ["H", "2i", 0.2869, 0.5246, 0.5946], ["H", "2i", 0.3542, 0.1938, 0.9963], ["H", "2i", 0.3583, 0.7284, 0.8011], ["H", "2i", 0.4482, 0.8953, 0.5989], ["H", "2i", 0.4709, 0.551, 0.2708], ["O", "2i", 0.1418, 0.5862, 0.355], ["O", "2i", 0.3416, 0.0095, 0.1231], ["O", "2i", 0.3502, 0.8662, 0.2935], ["O", "2i", 0.3886, 0.3959, 0.4111], ["O", "2i", 0.3811, 0.0243, 0.783], ["S", "2i", 0.4412, 0.8934, 0.1969]], "relaxed_in": "r²SCAN+rVV10", "starting_structure": "a measured one from the Crystallography Open Database"}, "values": {"filled_shells": {"C 2p": {"electrons_per_atom": 2.8, "centre_eV": -4.66, "lower_mark_eV": -9.2, "upper_mark_eV": -0.9}, "H 1s": {"electrons_per_atom": 0.7, "centre_eV": -5.23, "lower_mark_eV": -9.6, "upper_mark_eV": -2.8}, "O 2p": {"electrons_per_atom": 4.6, "centre_eV": -4.1, "lower_mark_eV": -8.4, "upper_mark_eV": -1.4}, "S 3p": {"electrons_per_atom": 1.5, "centre_eV": -7.37, "lower_mark_eV": -10.5, "upper_mark_eV": -3.8}}, "shares_within_0.3_eV_of_the_valence_band_top_percent": {"C 2p": 74, "O 2p": 24, "H 1s": 1, "the rest": 1}, "shares_within_0.3_eV_of_the_conduction_band_bottom_percent": {"C 2p": 79, "O 2p": 14, "H 1s": 3, "S 3p": 1, "the rest": 3}, "shares_of_the_highest_filled_state_percent": {"C 2p": 77, "O 2p": 21, "the rest": 1}, "shares_of_the_lowest_empty_state_percent": {"C 2p": 79, "O 2p": 13, "H 1s": 3, "S 3p": 1, "the rest": 4}}, "ground_state": {"method": "r²SCAN+rVV10", "program": "our DFT code", "energy_above_hull_meV_per_atom": 222, "magnetic_order": "none"}, "notes_on_the_results": {"notes": ["What a shell has below the lowest energy that is counted, as in the 2s bands of N, O and F, is left out, so its count can be short. That limit may run through a band here, so the marks and centres of S 3p may depend on it."]}, "run_times": {"this_property": ["Our DFT code, r²SCAN+rVV10 single point with density of states (74 atoms, 48 k-points, 280-point k-mesh for the density of states): 6.0 min on 16 vCPUs (Intel Xeon)."]}}